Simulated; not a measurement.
{"formula": "Ag2Au8Sn", "space_group": "C2/m", "property": "Mössbauer parameters", "of": {"nucleus": "119Sn"}, "method": {"name": "r²SCAN", "program": "dft", "known_error": "In our tests its isomer shifts missed 27 measured ones by 0.12 mm/s on average, and its splittings were typically a quarter off, and too large for tin(II)."}, "notes": ["The parameters are for atoms at rest. Velocities are for the γ ray of 23.87 keV. The splitting has the sign of eQVzz, for the excited level's tabulated quadrupole moment Q of −132 mb (Stone, IAEA, INDC(NDS)-0833, 2021).", "The isomer shift is against CaSnO₃ or SnO₂, from the density at the nucleus by a straight line that is fitted to the measured shifts of 27 sites. How well it ranks similar crystals hasn't been tested.", "Spin–orbit coupling is left out, which can move the gradients at and beside Au and Sn. In our tests it moved some heavy elements' by next to nothing, and Bi's in Bi₂Se₃ by over half."], "structure": {"cell": {"a": 14.995, "b": 4.175, "c": 6.586, "beta": 106.51}, "sites": [["Ag", "4i", 0.2736, 0, 0.3675], ["Au", "4i", 0.0925, 0, 0.4504], ["Au", "4i", 0.1841, 0, 0.9074], ["Au", "4i", 0.3615, 0, 0.8183], ["Au", "4i", 0.4512, 0, 0.2796], ["Sn", "2a", 0, 0, 0]], "relaxed_in": "r²SCAN", "starting_structure": "a calculated one from the Alexandria database"}, "values": {"sites": {"Sn": {"isomer_shift_mm_per_s": 2.23, "quadrupole_splitting_mm_per_s": 0.19, "Vzz_1e21_V_per_m2": -2.17, "asymmetry": 0.45, "Vzz_axis": "at 15° to its shortest bond (to Au)"}}}, "ground_state": {"method": "r²SCAN", "program": "dft", "energy_above_hull_meV_per_atom": 35, "magnetic_order": "none"}, "notes_on_the_results": {"notes": ["At Sn, a coarser mesh of k-points changes the quadrupole splitting by 0.02 mm/s.", "By Löwdin's projections, Sn's valence shell holds 1.70 s and 2.89 p electrons, of which the p orbital along the axis of Vzz holds 0.97 electrons, and the two across it 0.96 each on average. These counts move charge from anions to cations, so they compare only between sites with like neighbours, and to about 0.03 electron. In our tests an imbalance of under 0.2 electron followed the gradient poorly. In a few test crystals an s electron was worth about +3.6 mm/s of shift, and a p electron −0.4."]}, "run_times": {"this_property": ["r²SCAN single point with electric field gradients, 2 runs (11 atoms): 16 s (450 k-points) and 29 s (1,024 k-points) on 16 vCPUs (AMD EPYC).", "r²SCAN single point (11 atoms, 450 k-points): 21 s on 16 vCPUs (AMD EPYC).", "Together these used 18 vCPU-minutes."]}}